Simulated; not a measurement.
{"formula": "Ca4Al6WO16", "space_group": "I-43m", "property": "a first look at the mean thermal expansion and, from orthorhombic up, each axis's", "method": {"name": "quasi-harmonic phonons in a learned potential, starting from the crystal as relaxed in r²SCAN", "program": "the learned potential PET-MAD", "settings": {"potential": "PET-MAD"}, "in_general": "The potential, not DFT, relaxes the crystal, whose phonons are calculated with it pulled and pushed. Grüneisen's relation gives the expansion, at the volume of 0 K. A potential's phonons can change erratically with strain. Which axis expands most is often wrong. The potential gives the forces and stresses. Our own scripts relax the crystal and take its compliance and force constants by finite differences, phonopy interpolates those, and the scripts sum over the modes."}, "values": {"mean_linear_thermal_expansion_at_300_K_by_a_learned_potential_in_10⁻⁶/K": null, "mean_linear_thermal_expansion_from_300_to_1000_K_by_a_learned_potential_in_10⁻⁶/K": null, "mean_Grüneisen_parameter_at_300_K_by_a_learned_potential": null, "thermal_pressure_coefficient_at_300_K_by_a_learned_potential_in_MPa/K": null, "Reuss_bulk_modulus_at_300_K_by_a_learned_potential_in_GPa": null, "heat_capacity_at_constant_pressure_at_300_K_by_a_learned_potential_in_J/(K·mol_of_atoms)": null, "thermal_expansion_along_a_at_300_K_by_a_learned_potential_in_10⁻⁶/K": null, "thermal_expansion_along_b_at_300_K_by_a_learned_potential_in_10⁻⁶/K": null, "thermal_expansion_along_c_at_300_K_by_a_learned_potential_in_10⁻⁶/K": null}, "structure": {"cell": {"a": 9.362}, "sites": [["Ca", "8c", 0.2499, 0.2499, 0.2499], ["Al", "12d", 0.25, 0.5, 0], ["W", "2a", 0, 0, 0], ["O", "8c", 0.1095, 0.1095, 0.1095], ["O", "24g", 0.1542, 0.1542, 0.542]], "relaxed_in": "r²SCAN", "starting_structure": "a calculated one from the Materials Project"}, "notes_on_the_results": {"notes": ["Thermal expansion, quasi-harmonic to first order, in the learned potential PET-MAD, which learned r²SCAN: not settled, since on a structure that the potential relaxed and DFT didn't, the crystal's phonons, averaged over its pulls and pushes, have an imaginary mode of 70i cm⁻¹ at q = (1/5, 1/10, 0), which has 62% of its kinetic energy on O. It may be unstable, or turn so under a slight strain, but a potential can also invent such a mode. Here q is in the reciprocal axes of the conventional cell."]}, "run_times": {"this_calculation": ["The learned potential PET-MAD, relaxation (27 atoms): 17 s on 4 vCPUs (AMD EPYC).", "The learned potential PET-MAD, relaxation, and quasi-harmonic phonons in supercells (27-atom unit cell): 3.6 min on 4 vCPUs (AMD EPYC).", "Together these used 16 vCPU-minutes."]}}